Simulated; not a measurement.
{"formula": "MgO", "crystal": "MgO", "space_group": "Fm-3m", "property": "how much a point defect lowers the lattice thermal conductivity", "of": {"defect": "a vacancy on Mg's site", "site": "4a (0, 0, 0)", "charge": -2, "unpaired_electrons": 0, "masses_amu": {"Mg": 24.3}, "1e20_per_cm3_as_percent_of_the_atoms": 0.092}, "series": ["Defects on Mg's site in MgO, at a charge of −2, as scatterers of heat", "A vacancy on Mg's site in MgO, at each charge, as a scatterer of heat", "A vacancy on Mg's site in different crystals, at a charge of −2, as a scatterer of heat"], "method": {"programs": "VASP 6.6.1 for the forces, phono3py 4.13 for three-phonon scattering and the Boltzmann equation, FourPhonon 1.3 for four-phonon scattering, and our own scripts for the sum over the three lowest branches, isotope scattering (by Tamura's formula), relaxations, force constants and T-matrix", "steps": ["The defect was relaxed in r²SCAN from only 3 starting structures, which ended within 0.01 eV of each other, and the lowest was kept, so a lower structure may have been missed. Its charge and spin were chosen to give a closed shell, and we haven't checked that this charge is the stable one at any Fermi level.", "It was relaxed in r²SCAN in supercells of 64 and 216 sites, and from r²SCAN's structure in HSE06 and in PBEsol in 64, each at that method's own lattice constants, in a uniform background charge. Since one k-point can distort a defect in the small supercell, r²SCAN relaxed it there with 4 symmetric ones, and the force that one alone then leaves was taken out of the other two methods' relaxations. Its distances and stretching constants are given for the large supercell in r²SCAN, and for the small one in the other two.", "In each of those, force constants were calculated for the first neighbours of the vacant site, and for any far-moved or spin-bearing atoms and their neighbours, by moves of ±0.02 Å, with symmetry used for equivalent atoms. In r²SCAN's small supercell that was done for the nearest 18 atoms, out to about the second neighbours, and every method takes the outer ones' part from there. HSE06 and PBEsol take the change from the small supercell to the large one from r²SCAN. Further out, to about 8 Å, the change in the force constants comes from the defect's strain and the pure crystal's third-order constants.", "Each phonon's rate of scattering is the T-matrix's, which holds to all orders for one defect in an endless crystal (after Mingo and others, 2010). It's averaged over the defect's orientations, multiplied by the concentration, and added to the phonon's other rates. A rate that is given for a frequency is a weighted mean over the phonons within about 12% of it, each scaled to it as the fourth power (or within about 20% and as the square, for the pure crystal's). So near a sharp resonance it can be far from the rate at that very frequency. Mass and bonds interfere, so their separate parts don't add up to the whole. A resonance here is a frequency at which one scattering channel's phase shift rises through an odd multiple of π/2, where that channel scatters as strongly as it can. It may be sharp or very broad, and is counted only if the shift goes on by at least 0.1π before it falls back. The shifts are found with the crystal's spectrum smoothed over about 0.2% of its highest frequency, so a resonance that needs a sharper feature of that spectrum, such as a flat band's edge, isn't counted. In 200 tests on coarser grids of frequencies and wavevectors, 96% gave the same result within 3%. In the others the lowest resonance moved by up to 60%, or was found on only one grid.", "The pure crystal was relaxed in each method, at 0 K and with no thermal expansion. HSE06's was relaxed in r²SCAN with the hybrid's change in the forces and stress added, as found in a supercell of 64 atoms.", "Its harmonic force constants come from moving each atom by ±0.02 Å, in r²SCAN in a supercell of 216 atoms. HSE06's and PBEsol's are those, plus the method's own difference from r²SCAN in 64 atoms. Each supercell has one k-point, away from Γ, and a cutoff of 420 eV. The dipoles' long-range part has VASP's Born charges in PBEsol, and the electronic permittivity in r²SCAN from our DFT code. It's multiplied by 1.01 in HSE06 and 0.92 in PBEsol, as fitted to their distant force constants.", "Its third- and fourth-order constants were fitted to the forces in small, randomly shaken supercells, in r²SCAN and in PBEsol. HSE06 has no fit of its own. It takes r²SCAN's, with the third order multiplied by 0.98, the ratio of the two methods' cubic forces in one shaken supercell.", "The conductivity is the lattice's alone, with three-phonon, four-phonon and natural isotope scattering, and is a mean over directions unless one is named. Relaxation times were summed over a mesh of 29,791 wavevectors, except in the three lowest branches, which our own script summed over 6,000 distinct ones that crowd towards Γ. There the three- and four-phonon rates are interpolated, with the three-phonon ones near Γ calculated on meshes two and four times as fine. For longer waves than were calculated, both are taken to fall as the square of the frequency. What the full solution of the Boltzmann equation adds to the relaxation times' result was taken from a mesh of 9,261 wavevectors, and the tunnelling between branches was added."], "known_error": "This method missed our pass mark against measurements at 300 K. For 11 impurities that give few free carriers, r²SCAN's added thermal resistivity is typically off by a factor of 1.6, either way, where the mark was 1.5. The worst three are off by 2.5 to 3, and the conductivity itself typically by 22%. Of 21 pairs of their samples that differ clearly, 15 are in the right order. A twelfth impurity gave no result. No oxide is in that check. It's much worse for dopants that give free carriers. For five in Si, 3C-SiC and GaN, the measured added resistivity is typically four times r²SCAN's, and can be far more, probably because the carriers' own scattering is left out. So these values aren't those of a crystal with that many free carriers. The change in the force constants is cut off beyond the nearest atoms, in every method alike. Against r²SCAN's own forces for a frozen sound wave, on ten dopants, that put the bonds' part of the scattering off by about 10% in the middle of the acoustic band, and by a typical factor of 1.5 (2.7 at worst) at the lowest frequencies tested, either way. Against published calculations of 12 defects, r²SCAN's added resistivity is within 40% for nine. For three shallow dopants it's about two to four times smaller than theirs, which we haven't explained."}, "results": {"r²SCAN": {"mean_conductivity_at_300_K_without_free_carriers_W_per_m_K": {"pure": 50.4, "1e17 per cm³": 50.3, "1e18 per cm³": 50.2, "1e19 per cm³": 48.6, "1e20 per cm³": 38.8, "1e21 per cm³": 19.5}, "defects_per_cm3_that_lower_it_by": {"a tenth": 3.3e+19, "half": 4.9e+20}, "with_1e20_defects_per_cm3": {"fall_at_300_K_percent": 23, "added_thermal_resistivity_at_300_K_m_K_per_kW": 5.9, "other_conductivities_W_per_m_K": {"at 200 K": {"pure": 81.8, "with_defects": 56.9}, "at 400 K": {"pure": 36.0, "with_defects": 29.7}, "at 600 K": {"pure": 22.3, "with_defects": 19.7}, "with boundaries that limit free paths to 20 nm, at 300 K": {"pure": 19.7, "with_defects": 16.3}, "with boundaries that limit free paths to 100 nm, at 300 K": {"pure": 32.9, "with_defects": 25.3}, "with boundaries that limit free paths to 1000 nm, at 300 K": {"pure": 44.2, "with_defects": 33.4}}, "below_which_half_of_the_heat_is_carried_by_relaxation_times_at_300_K": {"frequency_THz": {"pure": 6.9}, "free_path_nm": {"pure": 33}}, "mean_scattering_rates_of_phonons_at_300_K_per_ns": {"2 THz": {"by_the_defects": 0.38, "in_the_pure_crystal": 55}, "3 THz": {"by_the_defects": 1.9, "in_the_pure_crystal": 140}, "4 THz": {"by_the_defects": 6.6, "in_the_pure_crystal": 300}, "6 THz": {"by_the_defects": 53, "in_the_pure_crystal": 330}, "8 THz": {"by_the_defects": 140, "in_the_pure_crystal": 370}, "12 THz": {"by_the_defects": 190, "in_the_pure_crystal": 540}}}, "lowest_resonance": {"frequency_THz": 7.5}, "the_neighbours_of_the_empty_site": [{"to": "6 O", "distance_Å": 2.24}], "Mg's_neighbours_in_the_pure_crystal": [{"to": "6 O", "distance_Å": 2.1, "stretching_constant_eV_per_Å2": 1.4}]}, "HSE06": {"mean_conductivity_at_300_K_without_free_carriers_W_per_m_K": {"pure": 51.2, "1e17 per cm³": 51.2, "1e18 per cm³": 51.0, "1e19 per cm³": 49.5, "1e20 per cm³": 39.5, "1e21 per cm³": 19.9}, "defects_per_cm3_that_lower_it_by": {"a tenth": 3.3e+19, "half": 4.9e+20}, "with_1e20_defects_per_cm3": {"fall_at_300_K_percent": 23, "added_thermal_resistivity_at_300_K_m_K_per_kW": 5.8, "other_conductivities_W_per_m_K": {"at 200 K": {"pure": 83.3, "with_defects": 57.9}, "at 400 K": {"pure": 36.7, "with_defects": 30.2}, "at 600 K": {"pure": 22.6, "with_defects": 20.0}, "with boundaries that limit free paths to 20 nm, at 300 K": {"pure": 19.8, "with_defects": 16.4}, "with boundaries that limit free paths to 100 nm, at 300 K": {"pure": 33.2, "with_defects": 25.5}, "with boundaries that limit free paths to 1000 nm, at 300 K": {"pure": 44.8, "with_defects": 33.8}}, "below_which_half_of_the_heat_is_carried_by_relaxation_times_at_300_K": {"frequency_THz": {"pure": 6.8}, "free_path_nm": {"pure": 34}}, "mean_scattering_rates_of_phonons_at_300_K_per_ns": {"2 THz": {"by_the_defects": 0.41, "in_the_pure_crystal": 53}, "3 THz": {"by_the_defects": 2.0, "in_the_pure_crystal": 130}, "4 THz": {"by_the_defects": 6.8, "in_the_pure_crystal": 290}, "6 THz": {"by_the_defects": 54, "in_the_pure_crystal": 330}, "8 THz": {"by_the_defects": 140, "in_the_pure_crystal": 370}, "12 THz": {"by_the_defects": 190, "in_the_pure_crystal": 540}}}, "lowest_resonance": {"frequency_THz": 7.5}, "the_neighbours_of_the_empty_site": [{"to": "6 O", "distance_Å": 2.23}], "Mg's_neighbours_in_the_pure_crystal": [{"to": "6 O", "distance_Å": 2.1, "stretching_constant_eV_per_Å2": 1.3}]}, "PBEsol": {"mean_conductivity_at_300_K_without_free_carriers_W_per_m_K": {"pure": 50.5, "1e17 per cm³": 50.5, "1e18 per cm³": 50.4, "1e19 per cm³": 48.7, "1e20 per cm³": 38.4, "1e21 per cm³": 18.8}, "defects_per_cm3_that_lower_it_by": {"a tenth": 3.1e+19, "half": 4.5e+20}, "with_1e20_defects_per_cm3": {"fall_at_300_K_percent": 24, "added_thermal_resistivity_at_300_K_m_K_per_kW": 6.2, "other_conductivities_W_per_m_K": {"at 200 K": {"pure": 81.1, "with_defects": 55.5}, "at 400 K": {"pure": 36.2, "with_defects": 29.5}, "at 600 K": {"pure": 22.3, "with_defects": 19.6}, "with boundaries that limit free paths to 20 nm, at 300 K": {"pure": 20.0, "with_defects": 16.5}, "with boundaries that limit free paths to 100 nm, at 300 K": {"pure": 33.5, "with_defects": 25.5}, "with boundaries that limit free paths to 1000 nm, at 300 K": {"pure": 44.8, "with_defects": 33.4}}, "below_which_half_of_the_heat_is_carried_by_relaxation_times_at_300_K": {"frequency_THz": {"pure": 6.9}, "free_path_nm": {"pure": 30}}, "mean_scattering_rates_of_phonons_at_300_K_per_ns": {"2 THz": {"by_the_defects": 0.48, "in_the_pure_crystal": 55}, "3 THz": {"by_the_defects": 2.3, "in_the_pure_crystal": 150}, "4 THz": {"by_the_defects": 7.7, "in_the_pure_crystal": 290}, "6 THz": {"by_the_defects": 60, "in_the_pure_crystal": 310}, "8 THz": {"by_the_defects": 130, "in_the_pure_crystal": 350}, "12 THz": {"by_the_defects": 190, "in_the_pure_crystal": 550}}}, "lowest_resonance": {"frequency_THz": 7.3}, "the_neighbours_of_the_empty_site": [{"to": "6 O", "distance_Å": 2.23}], "Mg's_neighbours_in_the_pure_crystal": [{"to": "6 O", "distance_Å": 2.1, "stretching_constant_eV_per_Å2": 1.3}]}}, "agreement": "At 300 K, 1e20 of these defects per cm³ lower the mean conductivity by 23% in r²SCAN, 23% in HSE06 and 24% in PBEsol. So the methods agree closely on the added resistivity, whose largest value is 1.08 times the smallest. The lowest resonance is at 7.5 THz in r²SCAN, 7.5 THz in HSE06 and 7.3 THz in PBEsol.", "structure": {"host": {"cell_in_Å": {"r²SCAN": {"a": 4.193}, "HSE06": {"a": 4.197}, "PBEsol": {"a": 4.208}}, "sites_in_r²SCAN": [["Mg", "4a", 0.0, 0.0, 0.0], ["O", "4b", 0.5, 0.5, 0.5]], "starting_structure": "a measured one from the Crystallography Open Database"}, "nearby_atoms_in_r²SCAN_in_Å_from_the_empty_site_with_x_along_a_and_y_in_the_plane_of_a_and_b": [["O", 0.0, 0.0, 2.24], ["O", 0.0, 2.24, 0.0], ["O", -2.24, 0.0, 0.0], ["O", 2.24, 0.0, 0.0], ["O", 0.0, -2.24, 0.0], ["O", 0.0, 0.0, -2.24], ["Mg", 2.03, 2.03, 0.0], ["Mg", -2.03, -2.03, 0.0], ["Mg", -2.03, 0.0, -2.03], ["Mg", 0.0, 2.03, -2.03], ["Mg", 2.03, 0.0, 2.03], ["Mg", 0.0, -2.03, 2.03], ["Mg", 2.03, -2.03, 0.0], ["Mg", 0.0, -2.03, -2.03], ["Mg", 2.03, 0.0, -2.03], ["Mg", -2.03, 2.03, 0.0], ["Mg", -2.03, 0.0, 2.03], ["Mg", 0.0, 2.03, 2.03]]}, "notes": {"on all the methods": ["These values are for this defect alone, spread at random, with no clusters or precipitates. The higher concentrations may be far more than the crystal can dissolve.", "A charged defect comes with free carriers or with other defects that balance its charge, and their own scattering is left out, as is any heat that carriers conduct. For a shallow dopant, the free carriers can scatter more than the dopant does.", "The charge's pull on the ions is included only within the supercell. In 16 tests in r²SCAN, carrying it on to 11 Å by Coulomb's law typically raised the added resistivity by about 10% (from −4 to +21%), so it's probably a little low here, unless other charges screen that pull. The rates at the lowest frequencies typically rose by half, and at most nearly threefold, while some others fell. In 56 more tests it moved the lowest resonance by over 10% in about a tenth, and at most by a factor of two.", "Spin–orbit coupling is left out.", "In r²SCAN, the added resistivity at 1e20 per cm³ changes by 0.79% without the finest mesh of wavevectors, by relaxation times, and by 15% if the second neighbours' own force constants come from the strain alone. So the change in the bonds reaches far, and some of it probably lies beyond the atoms that were moved.", "The pure crystal's own force constants and scattering rates were calculated once beforehand, in 138 core-hours, which the runs below leave out.", "VASP prints its BRMIX warning once in a charged cell's first, rough run, since that starts from neutral atoms' density. That one is harmless."]}, "run_times": ["r²SCAN relaxation in VASP, 4 runs (63 to 215 atoms): 242 to 729 s each on 32 vCPUs (AMD EPYC, Intel Xeon).", "r²SCAN relaxation in VASP (63 atoms): 48 s on 16 vCPUs (Intel Xeon).", "r²SCAN force constants in VASP (63 atoms): 439 s on 16 vCPUs (AMD EPYC).", "the change in the force constants, and the supercell's stability, 4 runs: 2 s each on 4 vCPUs (AMD EPYC).", "r²SCAN force constants in VASP (215 atoms): 1,266 s on 32 vCPUs (AMD EPYC).", "the T-matrix, and the Boltzmann equation in phono3py, 3 runs: 287 to 540 s each on 16 vCPUs (AMD EPYC, Intel Xeon).", "the scattering's phase shifts, for any resonances, 3 runs: 55 to 73 s each on 16 vCPUs (AMD EPYC).", "HSE06 relaxation in VASP (63 atoms): 175 s on 16 vCPUs (AMD EPYC).", "HSE06 force constants in VASP (63 atoms): 370 s on 16 vCPUs (Intel Xeon).", "PBEsol relaxation in VASP (63 atoms): 51 s on 16 vCPUs (AMD EPYC).", "PBEsol force constants in VASP (63 atoms): 111 s on 16 vCPUs (AMD EPYC)."]}